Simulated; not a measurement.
{"formula": "Ni3Bi2", "space_group": "P-3m1", "property": "one free layer's structure and bands, and the energy to peel it off the crystal", "method": {"name": "r²SCAN+rVV10", "program": "dft", "known_error": "In our tests its exfoliation energies lay within the wide scatter of measurements for three crystals and 35% under the one measurement for a fourth, and of gapless layers only graphene has been compared, whose work function it put 0.3 eV too low."}, "notes": ["The layer's values leave out spin–orbit coupling.", "The layer was relaxed with about 14 Å of vacuum between its images, keeping its symmetry, and wasn't tested for distortions or unstable vibrations. Its cell is converged to about 0.3% by its stress, with any steps made between relaxations in fixed cells.", "The space group and the ground state are the bulk crystal's, as are the sizes of the errors in the later notes, though their warnings about the method hold for the layer too."], "caution": "Some of these results are doubtful; see the notes after them.", "structure": {"free_layer": {"layer_group_in_its_standard_setting": "p-3m1", "cell": {"a": 4.055, "b": 4.055, "gamma": 120.0}, "columns": ["element", "x", "y", "height_Å"], "atoms": [["Ni", 0.3333, 0.6667, -0.765], ["Ni", 0.0, 0.0, 0.0], ["Ni", 0.6667, 0.3333, 0.765], ["Bi", 0.6667, 0.3333, -1.837], ["Bi", 0.3333, 0.6667, 1.837]], "relaxed_in": "r²SCAN+rVV10"}, "bulk_crystal": {"cell": {"a": 4.003, "c": 6.837}, "sites": [["Ni", "1a", 0, 0, 0], ["Ni", "2d", "1/3", "2/3", 0.1036], ["Bi", "2d", "1/3", "2/3", 0.7172]], "relaxed_in": "r²SCAN+rVV10", "starting_structure": "a calculated one from the Open Quantum Materials Database"}}, "values": {"exfoliation_energy_meV_per_Å2": 37.1, "exfoliation_energy_meV_per_atom": 103, "exfoliation_energy_from_a_better_stacking_meV_per_Å2": 40.5, "layer_band_gap_eV": 0.0, "layer_states_at_fermi_level_per_eV_per_atom": 0.61, "layer_work_function_eV": 3.64, "layer_magnetic_order": "none", "layer_thickness_between_outermost_nuclei_Å": 3.67, "layer_strain_when_freed_percent": 1.3, "layer_spacing_in_the_crystal_Å": 6.84, "shortest_contact_between_layers_Å": 3.76}, "ground_state": {"method": "r²SCAN+rVV10", "program": "dft", "energy_above_hull_meV_per_atom": 82, "magnetic_order": "none"}, "notes_on_the_results": {"notes": ["By an estimate from runs of rigid layers, the crystal would gain 3.4 meV/Å² by sliding its layers to another stacking.", "The shortest contact between the crystal's layers is Bi–Bi, which may be partly a chemical bond, unlike those in the van der Waals crystals of our tests."]}, "run_times": {"this_property": ["r²SCAN+rVV10 single point, 8 runs (5 atoms): from 13 s (196 k-points, cell with vacuum) to 56 s (1,960 k-points) on 4 vCPUs (Intel Xeon), summing to 4.7 min.", "r²SCAN+rVV10 single point (5 atoms, 1,960 k-points): 22 s on 16 vCPUs (Intel Xeon).", "r²SCAN+rVV10 relaxation in a fixed cell, 3 runs (5 atoms, 196 k-points, cell with vacuum): from 6 s (6 steps) to 9 s (4 steps) on 16 vCPUs (Intel Xeon), summing to 22 s.", "r²SCAN+rVV10 single point with band energies (5 atoms, 196 k-points, bands at 115 k-points, cell with vacuum): 7 s on 16 vCPUs (Intel Xeon).", "Together these used 32 vCPU-minutes."]}}